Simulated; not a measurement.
{"material": "I-42m Cu₂CdSnTe₄(101) on Pnma CsPbBr₃(010)", "family": "junctions of semiconductors and insulators", "design": {"substrate": "CsPbBr3", "film": "Cu2CdSnTe4", "fit": 1}, "method": "One abrupt interface between two stoichiometric slabs in vacuum, at 0 K, with the film strained to the substrate. Indices are on the axes of each space group's standard setting. Each crystal was relaxed beforehand in r²SCAN+rVV10 in VASP. The learned potential PET-MAD ranked its faces and endings, and with D3 chose the arrangement, and but for magnetic metals and some other magnets set the film's thinning and inner displacements and each slab's far face, which DFT holds as they are. r²SCAN+rVV10 in our DFT code (PAW, 480 eV, dipole correction) relaxed up to 6 Å on each side of the interface, and the same atoms of each slab alone, for up to three pairs of endings. The values are those of the pair with the highest work of separation less the cost of its two cuts, which is the potential's less what the bare slabs gain in DFT. Band edges are those of the unstrained bulk crystals in HSE06, plus any spin–orbit shift, lined up by the atoms' potentials in each slab's middle, and followed to the interface along any field there. The spin–orbit shifts of CsPbBr₃ and Cu₂CdSnTe₄ are HSE06's own, on that build. They're how far the whole zone's edges move, against the mean potential, when the coupling is turned on.", "check_against_measurements": {"summary": "The valence offsets were compared with published measurements on 103 pairs, whatever face was measured, and the conduction offsets on 40, many of them derived from measured gaps. They were 0.91 and 0.93 eV off (root mean square). Half of the valence offsets were within 0.38 eV, but 19 missed by over 1 eV, and the worst by 3.9 eV. Sorted afterwards, those with a face that is said to be made neutral by a partly filled plane, or with a warning of a field, did no better than predicting no change, and those with a gap of over 6 eV were about 1.2 eV off. The work and the dipole are unchecked. About a fifth of the library was added after this comparison: most of its magnets, ordered alloys and semimetals, every crystal of over 24 atoms, and those with Pr, Nd or a noble gas.", "properties": {"valence offset": {"bar": "missed, with a mean error in a change of 0.92 eV, against a bar of 0.35 and 1.76 for predicting no change", "least_change_taken_as_resolved": "0.95 eV"}, "conduction offset": {"bar": "missed, with a mean error in a change of 0.70 eV, against a bar of 0.35 and 1.42 for predicting no change", "least_change_taken_as_resolved": "0.95 eV"}}}, "known_limit": "Our DFT code often warns that a k-mesh, which is shifted off Γ, lacks the crystal's symmetry. For 107 bulk crystals with that warning, the HSE06 gaps were within 0.1 eV of VASP's. Its effect on the slabs is untested.", "warnings": ["Nothing tests how far the two crystals would react in time, or whether this interface could be grown. Other faces, endings or oxygen contents can give very different values."], "caution": "Some of these results are doubtful; see the notes after them.", "substrate": {"formula": "CsPbBr3", "space_group": "Pnma", "lattice_lengths_A": [8.429, 11.757, 7.938], "face": "(010)", "cells_in_the_ending": 1, "outer_planes_before_relaxing": "Br₂, Pb₂ at 0.4 Å, Br₂ at 0.8 Å", "on_the_relaxed_bare_face": "each element's outermost atom lies at a depth of 0.0 Å for Br, 0.2 Å for Pb and 3.1 Å for Cs", "hse06_gap_eV": 1.47, "r2scan_rvv10_gap_without_spin_orbit_coupling_eV": 2.33, "spin_orbit_coupling_included": true, "bare_ionisation_energy_eV": 5.85, "bare_electron_affinity_eV": 4.38}, "film": {"formula": "Cu2CdSnTe4", "space_group": "I-42m", "lattice_lengths_A": [6.214, 6.214, 12.35], "face": "(101)", "cells_in_the_ending": 1, "outer_planes_before_relaxing": "Cu, Te at 0.8 Å, Cd at 1.4 Å, Te at 2.0 Å", "on_the_relaxed_bare_face": "each element's outermost atom lies at a depth of 0.0 Å for Te, 0.8 Å for Cu, 1.5 Å for Cd and 3.9 Å for Sn", "note": "The lattice lengths are the unstrained crystal's, and the bare levels the strained film's.", "hse06_gap_eV": 0.45, "r2scan_rvv10_gap_without_spin_orbit_coupling_eV": 0.17, "spin_orbit_coupling_included": true, "bare_ionisation_energy_eV": 5.15, "bare_electron_affinity_eV": 4.7}, "fit": "3 cells of Cu₂CdSnTe₄(101) on 2 of CsPbBr₃(010), with [11-1] along [001], in 133.8 Å² and 176 atoms; the film is strained by +4.8% and −0.9% in the plane and −1.5% along its normal", "values": {"valence_offset_eV": 0.99, "conduction_offset_eV": -0.04, "work_of_separation_J_per_m2": 0.37, "shortest_distance_across_A": 2.43, "interface_dipole_eV": 0.28, "alignment": "between types I and II, as the two conduction edges are nearly level"}, "standard_errors": {"work_of_separation_J_per_m2": 0.01, "valence_offset_eV": 0.34, "conduction_offset_eV": 0.34, "interface_dipole_eV": 0.34, "shortest_distance_across_A": 0.09}, "definitions": {"valence_offset_eV": "The film's valence edge less the substrate's.", "conduction_offset_eV": "The film's conduction edge less the substrate's.", "work_of_separation_J_per_m2": "The energy to part the interface into two relaxed slabs, with the film still strained.", "shortest_distance_across_A": "The shortest distance between an atom of the substrate and one of the film.", "interface_dipole_eV": "How far joining raises the film's levels against the substrate's, from where a common vacuum level puts them.", "standard_errors": "Rough allowances for tied endings, a field in a slab, charge in r²SCAN's bands or a semimetal's gap on the k-mesh. They aren't statistical, and leave out the method's own error."}, "search": ["the learned potential PET-MAD, with D3's dispersion, relaxed 64 placings of 4 pairs of endings, and has a work of separation of 0.34 J/m² for this one", "CsPbBr₃ ends, before relaxing and in one cell of its face, in Br₂, Pb₂ at 0.4 Å, Br₂ at 0.8 Å", "Cu₂CdSnTe₄ ends, before relaxing and in one cell of its face, in Cu, Te at 0.8 Å, Cd at 1.4 Å, Te at 2.0 Å"], "other_endings": ["in the same DFT with Cu₂CdSnTe₄ ending in Te, Sn at 0.6 Å, Te at 1.2 Å, Cu at 2.0 Å, which ranks 0.02 J/m² behind: valence offset +0.32 eV, conduction offset −0.71 eV, dipole −0.40 eV and work of separation 0.35 J/m², with a bare ionisation energy of 5.14 eV for Cu₂CdSnTe₄ and Sn–Br nearest across (its joined cell's furthest atom, of Br, moved 2.37 Å; less sure, for next to no gap in the joined cell, a rearranged joined cell and the start of a reaction or of mixing)", "in the same DFT with CsPbBr₃ ending in Cs₂Br₂, Br₂ at 2.5 Å, Pb₂ at 2.9 Å and Cu₂CdSnTe₄ ending in Te, Sn at 0.6 Å, Te at 1.2 Å, Cu at 2.0 Å, which ranks 0.07 J/m² behind: valence offset +1.25 eV, conduction offset +0.23 eV, dipole +1.75 eV and work of separation 0.29 J/m², with a bare ionisation energy of 4.64 eV for CsPbBr₃, a bare ionisation energy of 5.14 eV for Cu₂CdSnTe₄ and Sn–Br nearest across (its joined cell's furthest atom, of Te, moved 1.54 Å; less sure, for a field in a slab and a rearranged joined cell)", "another pair of endings ties with the first, in this ranking or in the potential's alone, so its values could have come first"], "bonding": "shortest distance across 2.43 Å (Cu–Br, the film's atom first); contacts within 1.17 times their covalent radii and 0.7 Å of both atoms' shortest: Cu–Br 3.0 per nm² at 2.43–2.67 Å, Cd–Br 0.7 per nm² at 2.81 Å, Te–Pb 1.5 per nm² at 3.08–3.11 Å", "structure": {"cell_A": [[7.938, 0.0, 0.0], [0.0, 16.858, 0.0], [0.0, 0.0, 57.6]], "symbols": "Cs Cs Br Br Br Br Pb Pb Br Br Cs Cs Br Br Br Br Pb Pb Br Br Cs Cs Br Br Br Br Pb Pb Br Br Cs Cs Br Br Br Br Pb Pb Br Br Cs Cs Br Br Br Br Pb Pb Br Br Cs Cs Br Br Br Br Pb Pb Br Br Cs Cs Br Br Br Br Pb Pb Br Br Cs Cs Br Br Br Br Pb Pb Br Br Te Sn Te Cu Te Cd Te Cu Te Sn Te Cu Te Cd Te Cu Te Sn Te Cu Te Cd Te Cu Te Sn Te Cu Te Cd Te Cu Te Sn Te Cu Te Cd Te Cu Te Sn Te Cu Te Cd Te Cu Te Sn Te Cu Te Cd Te Cu Te Sn Te Cu Te Cd Te Cu Te Sn Te Cu Te Cd Te Cu Te Sn Te Cu Te Cd Te Cu Te Sn Te Cu Te Cd Te Cu Te Sn Te Cu Te Cd Te Cu", "substrate_atoms": 80, "positions_from_the_learned_potential_A": [[4.01, 7.87, 7.27], [7.91, 3.66, 7.27], [3.62, 4.26, 6.99], [0.33, 0.03, 6.98], [5.49, 1.66, 9.59], [6.42, 5.88, 9.59], [3.96, 4.21, 9.91], [0.01, 16.85, 9.9], [2.47, 6.78, 10.38], [1.5, 2.57, 10.38], [3.79, 0.58, 12.94], [0.18, 4.8, 12.94], [4.48, 4.18, 12.94], [7.43, 8.4, 12.94], [1.51, 2.56, 15.47], [2.46, 6.78, 15.47], [0.0, 0.0, 15.88], [3.97, 4.21, 15.88], [6.43, 5.87, 16.29], [5.48, 1.65, 16.29], [4.15, 7.85, 18.82], [7.76, 3.63, 18.82], [3.46, 4.25, 18.82], [0.51, 0.03, 18.82], [5.48, 1.65, 21.35], [6.43, 5.87, 21.35], [3.97, 4.21, 21.76], [0.0, 0.0, 21.76], [2.46, 6.78, 22.17], [1.51, 2.56, 22.17], [3.8, 0.36, 24.88], [0.0, 4.81, 24.47], [4.51, 4.06, 24.8], [7.57, 8.64, 24.84], [1.5, 2.67, 26.77], [2.25, 6.68, 26.42], [7.81, 0.24, 27.71], [3.64, 4.5, 27.68], [6.79, 5.66, 28.45], [5.13, 1.68, 28.11], [4.01, 16.3, 7.27], [7.91, 12.09, 7.27], [3.62, 12.69, 6.99], [0.33, 8.46, 6.98], [5.49, 10.09, 9.59], [6.42, 14.31, 9.59], [3.96, 12.64, 9.91], [0.01, 8.42, 9.9], [2.47, 15.21, 10.38], [1.5, 11.0, 10.38], [3.79, 9.01, 12.94], [0.18, 13.23, 12.94], [4.48, 12.61, 12.94], [7.43, 16.83, 12.94], [1.51, 10.99, 15.47], [2.46, 15.2, 15.47], [0.0, 8.43, 15.88], [3.97, 12.64, 15.88], [6.43, 14.3, 16.29], [5.48, 10.08, 16.29], [4.15, 16.28, 18.82], [7.76, 12.06, 18.82], [3.46, 12.67, 18.82], [0.51, 8.46, 18.82], [5.48, 10.08, 21.35], [6.43, 14.3, 21.35], [3.97, 12.64, 21.76], [0.0, 8.43, 21.76], [2.46, 15.2, 22.17], [1.51, 10.99, 22.17], [3.96, 9.0, 24.48], [7.94, 13.14, 24.73], [4.2, 12.51, 24.75], [7.6, 16.84, 24.65], [1.71, 10.88, 28.91], [1.66, 14.59, 27.72], [0.05, 8.3, 27.82], [4.33, 12.48, 27.95], [5.67, 14.93, 27.22], [5.38, 9.63, 27.75], [4.78, 10.03, 50.62], [7.19, 10.1, 49.5], [1.11, 8.06, 49.7], [3.44, 8.78, 48.76], [7.44, 12.31, 47.9], [7.62, 7.06, 47.41], [3.77, 10.35, 46.74], [6.2, 11.01, 46.01], [7.4, 8.86, 45.2], [2.23, 9.31, 44.64], [6.41, 12.65, 44.02], [6.2, 7.63, 43.27], [7.38, 5.47, 42.48], [4.86, 11.54, 41.91], [6.42, 9.25, 41.27], [0.91, 9.87, 40.53], [4.79, 13.35, 39.73], [4.9, 8.18, 39.17], [6.44, 5.89, 38.55], [0.93, 6.5, 37.8], [4.76, 9.95, 37.02], [7.54, 10.41, 36.44], [1.16, 8.11, 35.81], [3.58, 8.73, 35.06], [7.37, 12.17, 34.25], [7.54, 7.05, 33.7], [3.71, 10.35, 33.03], [6.12, 11.02, 32.27], [7.25, 8.8, 31.49], [4.89, 14.51, 31.46], [6.37, 12.56, 30.23], [5.81, 7.32, 30.04], [2.13, 4.41, 50.62], [4.55, 4.48, 49.5], [6.4, 2.44, 49.7], [0.79, 3.16, 48.76], [4.8, 6.69, 47.9], [4.97, 1.44, 47.41], [1.13, 4.73, 46.74], [3.56, 5.39, 46.01], [4.76, 3.24, 45.2], [7.52, 3.69, 44.64], [3.77, 7.03, 44.02], [3.55, 2.01, 43.27], [4.73, 16.71, 42.48], [2.22, 5.92, 41.91], [3.78, 3.63, 41.27], [6.2, 4.25, 40.53], [2.14, 7.73, 39.73], [2.25, 2.56, 39.17], [3.79, 0.28, 38.55], [6.22, 0.88, 37.8], [2.11, 4.33, 37.02], [4.89, 4.79, 36.44], [6.45, 2.49, 35.81], [0.94, 3.12, 35.06], [4.81, 6.61, 34.32], [4.9, 1.45, 33.73], [1.18, 4.8, 33.11], [3.58, 5.53, 32.36], [4.85, 3.36, 31.68], [2.16, 9.08, 31.02], [3.36, 6.74, 30.14], [3.62, 1.97, 29.97], [7.43, 15.65, 50.62], [1.9, 15.71, 49.5], [3.75, 13.68, 49.7], [6.08, 14.4, 48.76], [2.15, 1.07, 47.9], [2.32, 12.68, 47.41], [6.42, 15.97, 46.74], [0.91, 16.63, 46.01], [2.11, 14.48, 45.2], [4.87, 14.93, 44.64], [1.12, 1.41, 44.02], [0.91, 13.25, 43.27], [2.08, 11.09, 42.48], [7.51, 0.3, 41.91], [1.13, 14.87, 41.27], [3.56, 15.49, 40.53], [7.43, 2.11, 39.73], [7.55, 13.79, 39.17], [1.15, 11.51, 38.55], [3.58, 12.11, 37.8], [7.4, 15.57, 37.02], [2.24, 16.02, 36.44], [3.8, 13.73, 35.81], [6.23, 14.35, 35.06], [2.17, 0.99, 34.31], [2.2, 12.62, 33.75], [6.5, 16.07, 33.11], [1.0, 16.62, 32.37], [2.09, 14.41, 31.59], [7.64, 3.29, 31.27], [1.25, 1.24, 30.3], [0.8, 13.3, 29.65]], "relaxed_positions_A": [[4.01, 7.87, 7.27], [7.91, 3.66, 7.27], [3.62, 4.26, 6.99], [0.33, 0.03, 6.98], [5.49, 1.66, 9.59], [6.42, 5.88, 9.59], [3.96, 4.21, 9.91], [0.01, 16.85, 9.9], [2.47, 6.78, 10.38], [1.5, 2.57, 10.38], [3.79, 0.58, 12.94], [0.18, 4.8, 12.94], [4.48, 4.18, 12.94], [7.43, 8.4, 12.94], [1.51, 2.56, 15.47], [2.46, 6.78, 15.47], [0.0, 0.0, 15.88], [3.97, 4.21, 15.88], [6.43, 5.87, 16.29], [5.48, 1.65, 16.29], [4.15, 7.85, 18.82], [7.76, 3.63, 18.82], [3.46, 4.25, 18.82], [0.51, 0.03, 18.82], [5.48, 1.65, 21.35], [6.43, 5.87, 21.35], [3.97, 4.21, 21.76], [0.0, 0.0, 21.76], [2.46, 6.78, 22.17], [1.51, 2.56, 22.17], [3.8, 0.38, 24.85], [0.02, 4.81, 24.46], [4.52, 4.08, 24.81], [7.58, 8.65, 24.86], [1.5, 2.66, 26.78], [2.27, 6.68, 26.41], [7.81, 0.22, 27.69], [3.65, 4.48, 27.65], [6.83, 5.63, 28.48], [5.12, 1.68, 28.1], [4.01, 16.3, 7.27], [7.91, 12.09, 7.27], [3.62, 12.69, 6.99], [0.33, 8.46, 6.98], [5.49, 10.09, 9.59], [6.42, 14.31, 9.59], [3.96, 12.64, 9.91], [0.01, 8.42, 9.9], [2.47, 15.21, 10.38], [1.5, 11.0, 10.38], [3.79, 9.01, 12.94], [0.18, 13.23, 12.94], [4.48, 12.61, 12.94], [7.43, 16.83, 12.94], [1.51, 10.99, 15.47], [2.46, 15.2, 15.47], [0.0, 8.43, 15.88], [3.97, 12.64, 15.88], [6.43, 14.3, 16.29], [5.48, 10.08, 16.29], [4.15, 16.28, 18.82], [7.76, 12.06, 18.82], [3.46, 12.67, 18.82], [0.51, 8.46, 18.82], [5.48, 10.08, 21.35], [6.43, 14.3, 21.35], [3.97, 12.64, 21.76], [0.0, 8.43, 21.76], [2.46, 15.2, 22.17], [1.51, 10.99, 22.17], [3.96, 9.01, 24.47], [7.94, 13.17, 24.71], [4.22, 12.52, 24.76], [7.59, 16.85, 24.65], [1.69, 10.88, 28.91], [1.65, 14.57, 27.73], [0.07, 8.27, 27.8], [4.31, 12.48, 27.92], [5.65, 14.94, 27.25], [5.37, 9.6, 27.78], [4.78, 10.02, 50.6], [7.2, 10.09, 49.48], [1.11, 8.06, 49.67], [3.44, 8.77, 48.74], [7.44, 12.31, 47.88], [7.62, 7.06, 47.39], [3.77, 10.34, 46.71], [6.21, 11.01, 45.99], [7.41, 8.86, 45.18], [2.23, 9.31, 44.61], [6.41, 12.64, 43.99], [6.2, 7.63, 43.25], [7.38, 5.46, 42.46], [4.86, 11.54, 41.89], [6.43, 9.24, 41.25], [0.91, 9.87, 40.51], [4.79, 13.34, 39.71], [4.9, 8.17, 39.15], [6.44, 5.89, 38.53], [0.93, 6.49, 37.78], [4.76, 9.95, 36.99], [7.54, 10.4, 36.42], [1.16, 8.11, 35.79], [3.59, 8.73, 35.04], [7.37, 12.17, 34.23], [7.52, 7.05, 33.7], [3.73, 10.36, 33.02], [6.13, 11.02, 32.24], [7.25, 8.8, 31.49], [4.9, 14.52, 31.42], [6.37, 12.57, 30.21], [5.8, 7.34, 30.02], [2.14, 4.4, 50.6], [4.55, 4.47, 49.48], [6.4, 2.44, 49.67], [0.79, 3.15, 48.74], [4.8, 6.69, 47.88], [4.97, 1.44, 47.39], [1.13, 4.72, 46.71], [3.56, 5.39, 45.99], [4.76, 3.24, 45.18], [7.52, 3.69, 44.61], [3.77, 7.03, 43.99], [3.55, 2.01, 43.25], [4.73, 16.7, 42.46], [2.22, 5.92, 41.89], [3.78, 3.63, 41.25], [6.21, 4.25, 40.51], [2.14, 7.72, 39.71], [2.25, 2.55, 39.15], [3.79, 0.27, 38.53], [6.23, 0.87, 37.78], [2.11, 4.33, 36.99], [4.89, 4.78, 36.42], [6.45, 2.49, 35.79], [0.94, 3.11, 35.04], [4.78, 6.6, 34.29], [4.9, 1.45, 33.71], [1.16, 4.8, 33.09], [3.55, 5.52, 32.33], [4.85, 3.36, 31.66], [2.17, 9.08, 31.02], [3.36, 6.75, 30.12], [3.61, 1.97, 29.98], [7.43, 15.64, 50.6], [1.9, 15.71, 49.48], [3.75, 13.68, 49.67], [6.08, 14.39, 48.74], [2.15, 1.07, 47.88], [2.32, 12.68, 47.39], [6.42, 15.96, 46.71], [0.91, 16.63, 45.99], [2.11, 14.48, 45.18], [4.87, 14.93, 44.61], [1.12, 1.41, 43.99], [0.91, 13.25, 43.25], [2.08, 11.08, 42.46], [7.51, 0.3, 41.89], [1.13, 14.86, 41.25], [3.56, 15.48, 40.51], [7.43, 2.11, 39.71], [7.55, 13.79, 39.15], [1.15, 11.51, 38.53], [3.58, 12.11, 37.78], [7.4, 15.57, 36.99], [2.24, 16.02, 36.42], [3.81, 13.73, 35.79], [6.23, 14.35, 35.04], [2.16, 0.98, 34.29], [2.2, 12.62, 33.73], [6.49, 16.07, 33.09], [1.01, 16.62, 32.34], [2.09, 14.41, 31.57], [7.63, 3.34, 31.18], [1.24, 1.25, 30.28], [0.8, 13.29, 29.67]], "largest_force_eV_per_A": 0.049}, "notes_on_the_results": {"warnings": ["Alone, the slab of CsPbBr₃ carries a field, by which its bare levels were moved 0.12 eV.", "The joined cell has rearranged, moving an atom of Br in CsPbBr₃ by 1.7 Å, and another search could end elsewhere.", "The calculated cell of CsPbBr₃ differs in shape from its measured one by over 5%, so the fit and the strains may not be the real crystal's.", "Alone, the slab of Cu₂CdSnTe₄ has rearranged, moving an atom of Cu by 1.3 Å. Its bare levels are that slab's, and the work is measured against it.", "The comparison with measurements had no search of the whole zone, and took every spin–orbit shift from r²SCAN, so it doesn't test how the edges of CsPbBr₃ and Cu₂CdSnTe₄ are found here."]}, "run_times": ["structure search with the learned potential PET-MAD and D3 (176 atoms): 537 s on 16 vCPUs (AMD EPYC).", "r²SCAN+rVV10 potentials and edges of a bulk crystal in our DFT code, 2 runs (8 to 20 atoms): 8 s each on 16 vCPUs (AMD EPYC).", "HSE06 band edges of a bulk crystal in our DFT code (20 atoms): 24 s on 60 vCPUs (AMD EPYC).", "HSE06 band edges of a bulk crystal in our DFT code (8 atoms): 22 s on 16 vCPUs (Intel Xeon).", "r²SCAN+rVV10 relaxation of a slab in our DFT code, 7 runs (80 to 176 atoms): 106 to 814 s each on 16 vCPUs (AMD EPYC, Intel Xeon).", "r²SCAN+rVV10 single point of a slab in our DFT code, 3 runs (176 atoms): 188 to 408 s each on 60 vCPUs (AMD EPYC, Intel Xeon).", "r²SCAN+rVV10 single point of a slab in our DFT code, 4 runs (80 to 96 atoms): 56 to 170 s each on 16 vCPUs (AMD EPYC).", "HSE06 band edges of CsPbBr₃, at listed points and over the zone, in our DFT code (20 atoms): 19 s on 16 vCPUs (AMD EPYC).", "HSE06 band edges of CsPbBr₃ over the zone, without and with spin–orbit coupling, each started from r²SCAN, in our DFT code (20 atoms): 194 s on 16 vCPUs (Intel Xeon).", "HSE06 band edges of Cu₂CdSnTe₄, at listed points and over the zone, in our DFT code (8 atoms): 31 s on 16 vCPUs (AMD EPYC).", "HSE06 band edges of Cu₂CdSnTe₄ over the zone, without and with spin–orbit coupling, each started from r²SCAN, in our DFT code (8 atoms): 123 s on 16 vCPUs (Intel Xeon)."]}